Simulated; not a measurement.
{"formula": "TaNbO4", "space_group": "C2/m", "property": "orbital make-up of the electronic states", "method": {"name": "r²SCAN, with Löwdin's projections of the states", "program": "our DFT code", "known_error": "In our tests on 61 crystals, our DFT code and VASP agreed within 0.05 eV on a centre and 1 point on a share nine times in ten, but another choice of orbitals often changes a share by 10 to 60% of itself, and typically moves a centre by 0.1 eV, or by 0.3 for an early metal's d and 0.7 for a metal's p."}, "notes": ["Our DFT code projects the states on free atoms' orbitals, made orthogonal by Löwdin's method, and our own script averages over energy, so counts and shares are approximate.", "A shell's centre is the mean energy of the middle 80% of its filled states, over all its element's atoms, and its marks are the means around their 10% and 90% points. Its count includes its share of the bonds, so a formally empty shell has one too.", "What a shell has below the lowest energy that is counted, as in the 2s bands of N, O and F, is left out, so its count can be short.", "Energies are from the valence-band top, and states are counted down to −12 eV. A shell may have gaps between its marks, so its centre is a mean and needn't be a level. Weight in a distant band can pull a mark far out, and the centre too.", "The shares of the highest filled and the lowest empty state are means over any states that are degenerate with them. Those within 0.3 eV can differ, since a flatter band nearby can outweigh that state.", "The rest of the states lies in shells that aren't named, such as most elements' outer s, or in no orbital, as between the atoms. Most metals' empty p shells aren't projected on, so their neighbours' counts and shares take in part of that weight.", "These states are calculated without spin–orbit coupling, which would split Ta 5d."], "caution": "The crystal's structure or ground state is in some doubt; see the notes after the results.", "values": {"filled_shells": {"Ta 5d": {"electrons_per_atom": 2.4, "centre_eV": -7.12, "lower_mark_eV": -8.6, "upper_mark_eV": -3.4}, "Nb 4d": {"electrons_per_atom": 3.1, "centre_eV": -3.83, "lower_mark_eV": -8.1, "upper_mark_eV": -0.2}, "O 2p": {"electrons_per_atom": 4.9, "centre_eV": -6.16, "lower_mark_eV": -8.3, "upper_mark_eV": -4.5}}, "shares_within_0.3_eV_of_the_valence_band_top_percent": {"Nb 4d": 69, "Ta 5d": 14, "O 2p": 13, "the rest": 4}, "shares_within_0.3_eV_of_the_conduction_band_bottom_percent": {"Ta 5d": 59, "Nb 4d": 34, "O 2p": 5, "the rest": 1}, "shares_of_the_highest_filled_state_percent": {"Nb 4d": 67, "O 2p": 16, "Ta 5d": 12, "the rest": 5}, "shares_of_the_lowest_empty_state_percent": {"Ta 5d": 59, "Nb 4d": 40, "O 2p": 1}}, "structure": {"cell": {"a": 13.19, "b": 3.872, "c": 6.874, "beta": 112.17}, "sites": [["Ta", "4i", 0.1939, 0, 0.267], ["Nb", "4i", 0.088, 0, 0.6561], ["O", "4i", 0.0657, 0, 0.3334], ["O", "4i", 0.1378, 0, 0.9872], ["O", "4i", 0.2678, 0, 0.6558], ["O", "4i", 0.359, 0, 0.3294]], "relaxed_in": "r²SCAN", "starting_structure": "a calculated one from the Open Quantum Materials Database"}, "ground_state": {"method": "r²SCAN", "program": "our DFT code", "energy_above_hull_meV_per_atom": 58, "magnetic_order": "none"}, "notes_on_the_results": {"notes": ["The remaining notes are on the crystal's structure and ground state.", "Only estimates put some other structures of this formula higher, so one may still be lower. They rest partly on stored DFT results in our DFT code's r²SCAN+rVV10 and VASP's r²SCAN, shifted by a fit to the scale of our DFT code's r²SCAN, and partly on a structure that a learned potential relaxed, and DFT didn't.", "In r²SCAN, a gap as narrow as this crystal's is often half the real one, or less."]}, "run_times": {"this_property": ["Our DFT code, r²SCAN single point with density of states (12 atoms, 320 k-points, 2,025-point k-mesh for the density of states): 30 s on 16 vCPUs (AMD EPYC)."]}}